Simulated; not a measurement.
{"about": "The threshold displacement energy is the least kinetic energy that one atom of a crystal has to be given for a defect to be left behind. It decides which ions and electrons damage the crystal in plasma etching, ion implantation and electron microscopy, and it depends strongly on the direction of the kick.", "case": "O, bonded to 2 Si, in SiO2 (α-quartz structure), kicked in one direction (random direction 1, along [1 −0.75 −0.25 0.2], 66° from pointing at a bonded neighbour)", "series": ["Displacing O, bonded to 2 Si, in SiO2 (α-quartz structure), as the kick's direction (indexed in hexagonal axes) changes", "Displacing an atom X, bonded to 2 A, in crystals AX2 of the α-quartz structure, with the kick's direction fixed (random direction 1, along [1 −0.75 −0.25 0.2], 66° from pointing at a bonded neighbour), as the crystal changes"], "method": "Born–Oppenheimer molecular dynamics in r²SCAN, in VASP (plane waves to 400 eV, the PAW files Si_GW, O_GW_new, the Γ point alone, no spin, and Gaussian smearing of 0.1 eV), in a cell of 180 atoms at the lattice constants of r²SCAN. One atom of the relaxed crystal is given the kick, and our own velocity Verlet integrator moves the atoms on VASP's forces. Friction on the half of the atoms that lie farthest from the kick stands in for the rest of the crystal. A trajectory ends once every atom is back on a site of its own element, though not necessarily its first one, or once the damage has stopped changing. What is left is then relaxed, and counts as damage if an atom is still out of place and the cell lies over 0.5 eV above the perfect one. The kick is raised in strides of 20%, or more while no atom gets far, and the first stride that leaves damage is halved. Where an atom first went over 1.8 bonds and came back, at under two thirds of the threshold, the kicks 9.5% on either side are tried too.", "limits": "The nuclei are classical and start at rest, with no thermal or zero-point motion, which would blur the threshold. The electrons stay in their lowest state without spin, so excited states and doping play no part. The cell as a whole is neutral, though a vacancy and an interstitial in it can take opposite charges. Damage counts as lasting if it's still there at the end, however small the barrier to its healing, so much of it may not survive at room temperature. A stronger kick doesn't always leave more damage, and a narrow window of damage can be missed between the kicks that were tried, or below them.", "tests_of_the_method": "The cell's size, the friction and the rules for ending a trajectory were tested without DFT, on 180 thresholds in eight classical models of Si, diamond, SiC, GaN, CdTe, quartz and MgO, against longer runs in cells of about 4,000 atoms with no friction, and with the damage relaxed in both. Of the thresholds for any damage, 60% were the same and 86% within 20%, but 8% differed by over a factor of 1.5, and those for a vacancy and an interstitial did about as well. In the same models a search in steps of 9.5% found a lower window of damage in a tenth of the cases, a median 30% lower. The PAW files' errors at short range are from two free atoms' energy in r²SCAN, in VASP at 400 eV, less that with all electrons, in PySCF. Of 24 relaxed vacancy–interstitial pairs that were drawn at random (in Al2O3, AlN, GaAs, Ge, MgO, Si3N4, SiC, SiGe, SiO2), and run for 0.5 ps at about 250 K, 24 lasted. ", "lab_check": "In oxides this method missed its check against measurements. It sets r²SCAN's least threshold for a vacancy and an interstitial, over 10 to 16 directions, against one study's least threshold for each atom, as measured by irradiation with electrons: Al in Al2O3, 16.4 against 18 eV (−9%, Radiation Effects 74, 181 (1983)); O in Al2O3, 21.6 against 76 eV (−72%, Radiation Effects 74, 181 (1983)); O in MgO, 19.7 against 49 eV (−60%, J. Chem. Phys. 90, 807 (1989)). Other measurements for O in Al2O3 run from 40 to 90 eV. The median error is 60%, against a pass mark of 25%. Of the 3 pairs whose measured values differ by a factor of 1.5 or more, 3 are in the right order, against a mark of 80%, and the error in their log ratios is 81% of those ratios' size, against a mark of 50%. That is 3 of the 6 atoms that were planned, and the rest were left out for their cost and their little use in chips. Our damage may be among any element and has to last only a picosecond or less, whereas a measurement is put down to one element, and sees only defects that last far longer. The cause of the miss isn't known. These lowest pairs were each run for 0.5 ps at about 280 K and at 890 K. That of O in Al2O3 healed in one of its two runs, but the next lowest, at 23.7 eV, lasted, as did the other two.", "crystal_in_r²SCAN": {"name": "SiO2 (α-quartz structure)", "axes_in_which_directions_are_indexed_Å": {"a": [4.908, 0.0, 0.0], "b": [-2.454, 4.25, 0.0], "c": [0.0, 0.0, 5.402]}, "volume_per_atom_Å³": 12.52, "masses_Da": {"Si": 28.08, "O": 16.0}, "shortest_distance_between_the_supercell's_images_Å": 14.1, "the_struck_atom's_bonds_Å": {"Si": [1.62, 1.62]}, "the_struck_atom's_Bader_charge": -1.61, "mean_Bader_charges": {"Si": 3.23, "O": -1.62}}, "direction": {"name": "random direction 1, along [1 −0.75 −0.25 0.2], 66° from pointing at a bonded neighbour", "unit_vector": [0.952, -0.274, 0.14], "atoms_near_its_line": [{"element": "Si", "ahead_Å": 0.67, "aside_Å": 1.47}, {"element": "O", "ahead_Å": 3.04, "aside_Å": 1.44}, {"element": "O", "ahead_Å": 4.67, "aside_Å": 1.51}]}, "threshold_displacement_energy_in_r²SCAN": {"for_any_lasting_damage": {"eV": 16.4, "between_eV": [15.7, 17.2]}, "for_a_vacancy_and_an_interstitial": {"eV": 16.4, "between_eV": [15.7, 17.2]}, "about": "Each is the middle of the two kicks that it lies between. The second needs an empty site: one that is left over when as many sites as possible are each given an atom of their own, within 0.8 of their shortest bond, or 0.65 for an atom of another element that has a nearer site. In this open network, an atom with up to four neighbours also fills its first site while it keeps half of them, and has no bond to its own element. And a left-over site with up to four neighbours counts as empty only if the changes in all the atoms' coordination numbers, taken without sign and with 2 more for each bond between anions, add up to more than its own number of neighbours. Otherwise the network is taken to have only switched bonds. The second is usually sought up to three times the first, or 153 eV. The first also counts switched bonds and swapped atoms, if they cost over 0.5 eV. Either counts damage among any of the crystal's elements, and not only the struck one."}, "kicks_tried_in_r²SCAN": [{"kick_eV": 11.9, "outcome": "no damage: the crystal healed", "farthest_move_of_the_struck_atom_Å": 1.94, "most_kinetic_energy_of_another_atom_eV": 1.0, "fs": 178, "steps": 65, "drift_in_energy_as_percent_of_the_kick": 1.8}, {"kick_eV": 14.3, "outcome": "no damage: the crystal healed", "farthest_move_of_the_struck_atom_Å": 2.26, "most_kinetic_energy_of_another_atom_eV": 1.4, "fs": 232, "steps": 85, "drift_in_energy_as_percent_of_the_kick": 1.2}, {"kick_eV": 15.7, "outcome": "no damage: the crystal healed", "farthest_move_of_the_struck_atom_Å": 2.63, "most_kinetic_energy_of_another_atom_eV": 0.8, "fs": 230, "steps": 102, "drift_in_energy_as_percent_of_the_kick": 3.4}, {"kick_eV": 17.2, "outcome": "damage (empty sites: 1 O; atoms between sites or sharing one: 2 O)", "farthest_move_of_the_struck_atom_Å": 3.92, "most_kinetic_energy_of_another_atom_eV": 1.1, "stored_energy_eV": 7.56, "fs": 246, "steps": 87, "drift_in_energy_as_percent_of_the_kick": 3.2}], "course_of_the_weakest_damaging_kick_in_r²SCAN": {"kick_eV": 17.2, "columns": ["fs", "the struck atom's distance from its site, Å", "its kinetic energy, eV", "the cell's potential energy, eV"], "rows": [[3.14, 0.45, 16.3, 0.91], [3.95, 0.56, 15.89, 1.31], [5.58, 0.78, 14.95, 2.18], [8.15, 1.12, 12.98, 3.97], [13.05, 1.66, 7.92, 8.2], [19.73, 2.2, 3.86, 10.93], [29.0, 2.74, 2.25, 12.51], [41.4, 3.26, 1.11, 13.85], [64.2, 3.69, 0.23, 11.46], [94.18, 3.92, 0.08, 12.41], [138.39, 3.64, 0.53, 12.02], [207.98, 3.36, 0.06, 11.69]], "highest_potential_energy": {"eV": 13.97, "as_percent_of_the_kick": 81, "fs": 38.5, "the_struck_atom's_distance_from_its_site_Å": 3.17}, "most_kinetic_energy_of_another_atom": {"element": "Si", "eV": 1.11, "fs": 64.2}, "closest_approaches_Å": {"O–O": 1.28, "O–Si": 1.48, "Si–Si": 2.29}, "error_of_the_PAW_files_for_two_free_atoms_that_close_as_percent_of_the_kick": {"O–O": 0.3, "O–Si": 0.4}}, "what_it_leaves_in_r²SCAN": {"kick_eV": 17.2, "the_struck_atom_ends": "sharing a site of O with an atom of O, 3.4 Å from its start", "empty_sites": [{"element": "O", "from_the_struck_atom's_site_Å": 0.0}], "atoms_out_of_place": 2, "those_atoms": [{"atom": "the struck O (number 3)", "moved_Å": 3.36, "nearest_site": "O", "from_that_site_Å": 0.63, "from_the_nearest_empty_site_or_its_periodic_image_Å": 3.36, "shares_that_site_with_number": 7, "neighbours_Å": [["O", 1.47], ["Si", 1.64]]}, {"atom": "another O (number 7)", "moved_Å": 0.87, "nearest_site": "O", "from_that_site_Å": 0.87, "from_the_nearest_empty_site_or_its_periodic_image_Å": 3.47, "shares_that_site_with_number": 3, "neighbours_Å": [["O", 1.47], ["Si", 1.65]]}], "atoms_that_took_a_like_atom's_site": 0, "stored_energy_eV": 7.56, "stored_as_percent_of_the_kick": 44}, "energies_by_method": {"about": "Single points in VASP, without spin, on the r²SCAN structures from the kick of 17.2 eV, each less the perfect cell's energy in the same method. They show how far the methods agree on the energies behind the threshold, and aren't thresholds themselves.", "potential_energy_of_its_highest_frame": {"r²SCAN": {"eV": 13.97}, "PBEsol": {"eV": 12.8, "percent_over_r²SCAN": -8.4}, "RPBE": {"eV": 12.82, "percent_over_r²SCAN": -8.3}, "HSE06": {"eV": 14.2, "percent_over_r²SCAN": 1.6}, "with_other_settings": {"r²SCAN on four k-points": {"eV": 13.98, "percent_over_r²SCAN": 0.0}}, "the_methods_agree_on_its_sign": true}, "energy_stored_in_the_relaxed_damage": {"r²SCAN": {"eV": 7.56}, "PBEsol": {"eV": 7.36, "percent_over_r²SCAN": -2.7}, "RPBE": {"eV": 7.37, "percent_over_r²SCAN": -2.6}, "HSE06": {"eV": 7.92, "percent_over_r²SCAN": 4.8}, "with_other_settings": {"r²SCAN on four k-points": {"eV": 7.56, "percent_over_r²SCAN": 0.1}}, "the_methods_agree_on_its_sign": true}, "spin": "In r²SCAN, a start from parallel moments on the atoms around the damage finds no lower state with spin."}, "projectiles_from_r²SCAN's_threshold_for_any_damage": {"about": "The least energy with which each could hand a free atom of this element 16.4 eV, in one head-on collision. These aren't a real ion's thresholds: it loses energy on its way in and pushes on several atoms at once, but in a compound can hand on more by way of another element's atom.", "ions_eV": {"H": 73.5, "He": 25.6, "B": 17.0, "F": 16.5, "Ar": 20.1, "As": 28.3, "Xe": 42.3}, "electron_keV": 108.0}, "doubts": ["Some of these results are doubtful; see the notes after them."], "structures": {"about": "Lengths are in Å, positions are Cartesian, and atoms are counted from 0.", "primitive_cell": {"symbols": ["Si", "Si", "Si", "O", "O", "O", "O", "O", "O"], "cell": [[4.9076, 0.0, 0.0], [-2.4538, 4.2501, 0.0], [0.0, 0.0, 5.4025]], "positions": [[2.2936, 0.0, 3.6016], [3.7608, 1.9863, 1.8008], [1.307, 2.2638, 0.0], [-1.0976, 3.095, 2.9776], [0.3223, 1.752, 1.1768], [0.7753, 3.6532, 4.7784], [3.2291, 0.5969, 2.4248], [1.3562, 1.1551, 4.2256], [2.7761, 2.4981, 0.624]]}, "struck_atom_of_the_primitive_cell": 3, "supercell_in_primitive_vectors": [[-1, -3, 1], [3, 1, -1], [0, 2, 2]], "struck_atom_of_the_supercell": {"number": 3, "starts_at": [3.805, -5.407, 8.384]}, "supercell_after_the_kick_of_17.2_eV": {"symbols": ["Si", "Si", "Si", "O", "O", "O", "O", "O", "O", "Si", "Si", "Si", "O", "O", "O", "O", "O", "O", "Si", "Si", "Si", "O", "O", "O", "O", "O", "O", "Si", "Si", "Si", "O", "O", "O", "O", "O", "O", "Si", "Si", "Si", "O", "O", "O", "O", "O", "O", "Si", "Si", "Si", "O", "O", "O", "O", "O", "O", "Si", "Si", "Si", "O", "O", "O", "O", "O", "O", "Si", "Si", "Si", "O", "O", "O", "O", "O", "O", "Si", "Si", "Si", "O", "O", "O", "O", "O", "O", "Si", "Si", "Si", "O", "O", "O", "O", "O", "O", "Si", "Si", "Si", "O", "O", "O", "O", "O", "O", "Si", "Si", "Si", "O", "O", "O", "O", "O", "O", "Si", "Si", "Si", "O", "O", "O", "O", "O", "O", "Si", "Si", "Si", "O", "O", "O", "O", "O", "O", "Si", "Si", "Si", "O", "O", "O", "O", "O", "O", "Si", "Si", "Si", "O", "O", "O", "O", "O", "O", "Si", "Si", "Si", "O", "O", "O", "O", "O", "O", "Si", "Si", "Si", "O", "O", "O", "O", "O", "O", "Si", "Si", "Si", "O", "O", "O", "O", "O", "O", "Si", "Si", "Si", "O", "O", "O", "O", "O", "O"], "cell": [[2.4538, -12.7503, 5.4025], [12.269, 4.2501, -5.4025], [-4.9076, 8.5002, 10.8049]], "positions": [[7.42, -8.65, 8.81], [8.76, -6.56, 7.15], [6.24, -6.22, 5.38], [6.5, -7.3, 9.04], [5.22, -6.66, 6.55], [5.58, -4.97, 10.11], [8.39, -8.06, 7.66], [5.71, -7.62, 10.24], [7.73, -6.06, 6.01], [4.68, -4.44, 8.85], [6.2, -2.24, 7.22], [3.74, -1.99, 5.42], [1.31, -1.16, 8.29], [2.75, -2.57, 6.56], [3.25, -0.79, 10.06], [5.68, -3.64, 7.83], [3.67, -3.35, 9.53], [5.18, -1.7, 6.08], [4.74, -4.18, 14.42], [6.21, -2.35, 12.49], [3.72, -2.2, 10.69], [1.41, -1.23, 13.81], [2.75, -2.6, 11.93], [3.17, -0.54, 15.68], [5.7, -3.71, 13.2], [3.94, -2.9, 14.96], [5.22, -1.98, 11.27], [2.26, -0.03, 3.59], [3.83, 1.82, 1.75], [1.36, 2.22, -0.02], [-0.98, 3.28, 2.87], [0.33, 1.78, 1.13], [0.73, 3.65, 4.86], [3.26, 0.46, 2.41], [1.36, 1.2, 4.13], [2.84, 2.37, 0.6], [2.29, -0.07, 8.97], [3.74, 2.0, 7.21], [1.32, 2.24, 5.38], [-1.08, 3.06, 8.29], [0.38, 1.65, 6.56], [0.83, 3.57, 10.1], [3.24, 0.6, 7.84], [1.35, 1.03, 9.68], [2.8, 2.43, 5.97], [2.29, -0.01, 14.43], [3.78, 1.93, 12.6], [1.32, 2.2, 10.79], [-1.08, 3.11, 13.83], [0.31, 1.78, 11.99], [0.87, 3.7, 15.56], [3.24, 0.55, 13.25], [1.33, 1.16, 15.01], [2.8, 2.41, 11.4], [-0.18, 4.21, 9.01], [1.21, 6.39, 7.35], [-1.16, 6.57, 5.47], [-3.64, 7.31, 8.39], [-2.1, 6.05, 6.68], [-1.68, 7.82, 10.12], [0.71, 4.95, 7.88], [-1.14, 5.28, 9.74], [0.32, 6.84, 6.06], [-0.11, 4.27, 14.41], [1.31, 6.26, 12.61], [-1.17, 6.47, 10.84], [-3.64, 7.35, 13.8], [-2.16, 6.02, 12.04], [-1.77, 7.89, 15.63], [0.79, 4.84, 13.19], [-1.05, 5.43, 15.03], [0.29, 6.77, 11.46], [9.68, -4.28, 3.56], [11.1, -2.22, 1.8], [8.67, -1.95, -0.01], [6.28, -1.16, 3.0], [7.68, -2.47, 1.16], [8.24, -0.64, 4.72], [10.55, -3.63, 2.36], [8.71, -3.19, 4.24], [10.15, -1.71, 0.59], [9.65, -4.29, 8.98], [11.11, -2.31, 7.22], [8.69, -2.04, 5.38], [6.28, -1.13, 8.38], [7.66, -2.47, 6.56], [8.11, -0.61, 10.22], [10.62, -3.73, 7.81], [8.72, -3.09, 9.53], [10.17, -1.85, 5.99], [7.23, -0.01, 3.62], [8.67, 2.04, 1.85], [6.25, 2.33, 0.02], [3.99, 2.92, 2.92], [5.29, 1.59, 1.11], [5.78, 3.65, 4.72], [8.11, 0.64, 2.43], [6.32, 1.12, 4.34], [7.68, 2.62, 0.7], [7.21, 0.02, 9.03], [8.69, 2.05, 7.29], [6.25, 2.28, 5.46], [3.72, 3.12, 8.38], [5.24, 1.82, 6.63], [5.61, 3.66, 10.2], [8.18, 0.64, 7.89], [6.27, 1.19, 9.63], [7.69, 2.58, 6.13], [7.2, -0.02, 14.31], [8.7, 2.09, 12.59], [6.21, 2.29, 10.81], [3.82, 3.05, 13.76], [5.25, 1.71, 11.99], [5.8, 3.62, 15.46], [8.17, 0.73, 13.26], [6.22, 1.06, 15.0], [7.67, 2.59, 11.44], [4.7, 4.25, 9.0], [6.19, 6.17, 7.17], [3.63, 6.54, 5.61], [1.16, 7.5, 8.53], [2.76, 6.3, 6.94], [3.2, 7.95, 10.2], [5.65, 4.78, 7.8], [3.8, 5.45, 9.61], [5.19, 6.7, 6.01], [14.62, -4.13, 3.68], [16.16, -1.97, 1.99], [13.66, -1.91, 0.12], [11.1, -1.13, 3.01], [12.6, -2.42, 1.24], [12.99, -0.56, 4.82], [15.64, -3.34, 2.71], [13.59, -3.07, 4.33], [15.05, -1.53, 0.86], [12.05, 0.02, 3.63], [13.54, 1.94, 1.75], [11.09, 2.21, -0.04], [8.74, 3.1, 3.07], [10.12, 1.8, 1.19], [10.63, 3.73, 4.81], [12.98, 0.58, 2.43], [11.14, 1.2, 4.26], [12.58, 2.43, 0.54], [12.08, -0.06, 8.98], [13.58, 1.95, 7.2], [11.13, 2.32, 5.44], [8.74, 3.14, 8.49], [10.15, 1.83, 6.63], [10.77, 3.64, 10.14], [12.99, 0.56, 7.79], [11.15, 1.1, 9.62], [12.6, 2.55, 6.06], [9.7, 4.28, 3.61], [11.17, 6.18, 1.73], [8.74, 6.48, -0.09], [6.3, 7.26, 2.97], [7.79, 6.08, 1.15], [8.1, 7.93, 4.82], [10.6, 4.8, 2.37], [8.78, 5.48, 4.19], [10.25, 6.66, 0.48], [9.74, 4.28, 9.07], [11.12, 6.28, 7.22], [8.66, 6.53, 5.41], [6.29, 7.25, 8.38], [7.66, 5.94, 6.53], [8.19, 7.9, 10.17], [10.58, 4.88, 7.83], [8.9, 5.43, 9.82], [10.11, 6.82, 6.08], [7.19, 8.44, 9.01], [8.62, 10.48, 7.22], [6.21, 10.72, 5.35], [3.84, 11.61, 8.16], [5.23, 10.12, 6.5], [5.67, 12.06, 10.06], [8.08, 9.09, 7.83], [6.18, 9.52, 9.66], [7.66, 10.97, 6.01]]}}, "notes_on_the_results": {"doubts": ["At 15.7 eV the total energy drifted by +0.5 eV, or 3% of the kick.", "At 17.2 eV the total energy drifted by +0.5 eV, or 3% of the kick."]}, "run_times": ["r²SCAN relaxation of the crystal's own cell in VASP (9 atoms): 445 s on 16 vCPUs (AMD EPYC).", "r²SCAN relaxation in VASP (180 atoms): 1,150 s on 32 vCPUs (AMD EPYC).", "a leg of a r²SCAN trajectory in VASP, 9 runs (180 atoms): 806 to 3,755 s each on 32 vCPUs (AMD EPYC, Intel Xeon).", "r²SCAN relaxation after a trajectory, in VASP (180 atoms): 681 s on 32 vCPUs (AMD EPYC).", "single points in VASP (r²SCAN, PBEsol, RPBE), 3 runs (180 atoms): 193 to 295 s each on 32 vCPUs (AMD EPYC).", "single point in VASP (r²SCAN), 4 runs (180 atoms): 294 to 905 s each on 32 vCPUs (AMD EPYC, Intel Xeon).", "single points in VASP (r²SCAN, HSE06), 3 runs (180 atoms): 976 to 1,849 s each on 32 vCPUs (AMD EPYC).", "r²SCAN single point in VASP, with Bader's charges by critic2 (180 atoms): 228 s on 32 vCPUs (Intel Xeon)."]}